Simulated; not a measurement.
{"formula": "BaCa3Ge2", "space_group": "Pmc2_1", "property": "elastic stiffness", "method": {"name": "r²SCAN, from the stresses under strains of about 1% with the atoms relaxed, at 0 K", "program": "dft", "known_error": "In our tests of r²SCAN on semiconductors and insulators without moments, the bulk modulus was typically 6% from the measured one (167 crystals), and the shear modulus 4%, mostly too high (57)."}, "notes": ["The constants are the independent ones, in Voigt's notation, with x along a and y in the plane of a and b.", "The first three moduli are a polycrystal's, as Hill's means of Reuss's and Voigt's bounds, and they give the sound speeds and the Debye temperature. The hydrostatic bulk modulus is a single crystal's, in the limit of zero pressure. The minimum conductivity is Cahill's estimate of what vibrations alone would carry in the same solid fully disordered, at high temperature, and isn't the crystal's.", "An elastically stable crystal can still have unstable vibrations."], "structure": {"cell": {"a": 4.972, "b": 9.083, "c": 8.188}, "sites": [["Ba", "2a", 0, 0.075, 0], ["Ca", "2a", 0, 0.3339, 0.3731], ["Ca", "2b", 0.5, 0.1827, 0.6647], ["Ca", "2b", 0.5, 0.4306, 0.0539], ["Ge", "2a", 0, 0.3604, 0.7438], ["Ge", "2b", 0.5, 0.1547, 0.2852]], "relaxed_in": "r²SCAN", "starting_structure": "a calculated one from the Alexandria database"}, "values": {"bulk_modulus_GPa": 34.4, "shear_modulus_GPa": 19.2, "young_modulus_GPa": 48.5, "poisson_ratio": 0.27, "elastically_stable": true, "elastic_constants_GPa": {"C11": 66.0, "C12": 27.4, "C13": 16.4, "C22": 55.2, "C23": 26.2, "C33": 50.9, "C44": 19.7, "C55": 22.4, "C66": 22.2}, "density_g_per_cm3": 3.62, "hydrostatic_bulk_modulus_GPa": 34.2, "bulk_modulus_bounds_GPa": [34.2, 34.7], "shear_modulus_bounds_GPa": [18.7, 19.7], "universal_anisotropy_index": 0.28, "bulk_over_shear_modulus": 1.79, "young_moduli_along_x_y_z_GPa": [52.1, 35.8, 38.2], "linear_compressibilities_along_x_y_z_per_TPa": [8.78, 7.64, 12.9], "longitudinal_sound_speed_km_per_s": 4.07, "transverse_sound_speed_km_per_s": 2.3, "mean_sound_speed_km_per_s": 2.56, "debye_temperature_K": 243, "minimum_lattice_thermal_conductivity_W_per_m_K": 0.49}, "ground_state": {"method": "r²SCAN", "program": "dft", "energy_above_hull_meV_per_atom": 22, "magnetic_order": "none"}, "notes_on_the_results": {"notes": ["The remaining notes are on the crystal's structure and ground state.", "At its size, the gap in r²SCAN is typically 20 to 40% too narrow, by our tests, and can be under half the real one."]}, "run_times": {"this_property": ["r²SCAN relaxation in a fixed cell for the elastic constants, 7 runs (12 atoms, 144 k-points): from 22 s (3 steps) to 49 s (4 steps) on 16 vCPUs (AMD EPYC), summing to 4.1 min.", "r²SCAN single point for the elastic constants (12 atoms, 144 k-points): 29 s on 4 vCPUs (AMD EPYC).", "Together these used 68 vCPU-minutes."]}}